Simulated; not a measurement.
{"subject": "Diffusion of O along the coincidence interface of Mo(110) with β-Si3N4(0001)", "series": ["Solutes and the host's own atoms diffusing along the coincidence interface of Mo(110) with β-Si3N4(0001), in which the moving element changes", "Diffusion of O along interfaces of Mo (bcc), in which the liner or cap changes"], "method": "Plane-wave PAW r²SCAN, at a cutoff of 540 eV, with no spin–orbit coupling, zero-point energy, tunnelling or entropy. The periodic cell has 202 sites and one defect, 7.7 Å from its images. Its size is fixed, as are the atoms at its second interface, 13.0 Å away through the Mo and 12.1 Å on the other side. The perfect crystal's cell has 128 sites, and meshes that are about as dense. A learned potential proposed the defect's forms and the hops between them, some of several atoms at once, from 4.5 Å into the Mo, where heights are negative, to 1.0 Å beyond the interface. The guest wasn't tried on the sites of the Si3N4 or inside that, where it may lie lower. An optimiser of ours then relaxed on r²SCAN's forces the forms that might be lowest, and the forms and saddles of the lowest routes, aiming at 0.03 eV/Å, on 3 k-points and with a Gaussian smearing of 0.25 eV. Those runs had no spin. Hops in which atoms pass from site to site in a ring round the cell were left out. Each relaxed hop was traced from end to end, in steps that move no atom by more than about 1 Å, so a short one may have no points but its ends and its top. No frequencies were calculated. Each energy is a single point on 24 k-points, with a search for lower electronic states, extrapolated from a smearing of 0.15 eV. There the program solves a few k-points and interpolates to the rest, and the search's trials take a coarser mesh. The other methods are such single points on r²SCAN's deciding structures, on 24 k-points, scaled to their own volume of Mo: PBEsol (510 eV, lengths × 0.9932) and RPBE (510 eV, lengths × 1.008). Lengths, charges and moments are r²SCAN's. A route is a chain of hops that carries O on without end, at least partly along the named direction, and its migration barrier is its highest point over that defect's lowest form. Each activation energy counts from the lowest state in its own cell, so where the interface binds the mover it can have a higher one than the crystal and still carry more. An activation energy adds the cost of forming that defect from the lowest state of O in the same cell, with the host's atoms taken from or given to the perfect crystal. O was made to travel only as an interstitial.", "known_errors": "In random cases without a gap, a second search, twice as hard and on another potential, changed the easiest direction's value by 0.03 eV on average (2% of the mean value), and by over 0.1 eV in 4 of 32, and the other direction's by 0.02 eV on average (1% of the mean value), and by over 0.1 eV in 3 of 32. In tests, mostly of metals' grain boundaries, a new search in a cell of about twice the area changed the easiest direction's value by 0.15 eV on average (8% of the mean value), and by over 0.1 eV in 7 of 12, and the other direction's by 0.13 eV on average (6% of the mean value), and by over 0.1 eV in 3 of 11. One ordered boundary or interface at 0 K isn't a real one, which is more disordered and has many routes.", "lab_check": "This sort missed its lab check, of activation energies along wires' interfaces. Differences between liners or caps were off by 0.39 eV, or 128% of their measured size. Real liners and caps are often amorphous, and ours are crystals.", "clean_interface": {"method": "r²SCAN", "surface_cells_of_wire_and_partner": [15, 2], "angle_between_their_shortest_lattice_vectors_deg": 19.5, "wire_strain_percent": 0, "partner_principal_strains_percent": [3.6, 1.5], "wire_thickness_A": 13.0, "partner_thickness_A": 12.1, "wire_atoms_in_a_full_layer": 15, "wire_atoms_added_at_the_interface": 0, "wires_outer_layers": [{"atoms": 15, "spacing_from_the_partners_first_layer_A": 1.93}], "pairs_across_the_interface": {"Mo-N": {"shortest_A": 2.11, "within_2.7_A": {"pairs_per_nm2": 15.2, "mean_A": 2.3}}, "Mo-Si": {"shortest_A": 2.39, "within_3.18_A": {"pairs_per_nm2": 18.0, "mean_A": 2.68}}}, "work_of_parting_one_layer_within_the_wire_J_m2": 5.85, "found_by": "learned potentials' searches over translations and the number of the wire's atoms, with the lowest forms relaxed in r²SCAN. The orientation and termination were chosen, and the interface was kept sharp."}, "doubts": ["Some of these results are doubtful; see the notes after them."], "in_the_perfect_crystal": [{"defect": "O on a site", "searched": {"PET-MAD": {"starts": 5, "forms": 1}, "r²SCAN": {"forms": 1}}, "forms": [{"form": "A", "O": {"neighbours_A": {"Mo": [2.03, 2.18, 2.19, 2.19, 2.19]}, "next_atom_beyond_those_A": 3.43, "Voronoi_volume_A3": 13.4, "from_the_nearest_Mo_site_A": 1.3, "Bader_charge_e": -1.2}, "over_the_lowest_form_eV": {"r²SCAN": 0.0}}], "lowest_form_over_the_lowest_state_of_O_here_eV": {"r²SCAN": 0.33, "PBEsol": 0.28, "RPBE": 0.25}}, {"defect": "O as an interstitial", "searched": {"PET-MAD": {"starts": 22, "forms": 2, "paths": 24}, "r²SCAN": {"forms": 1, "paths": 1, "further_tops_looked_at": 3}}, "forms": [{"form": "A", "O": {"neighbours_A": {"Mo": [1.93, 1.93, 2.19, 2.22, 2.27, 2.31]}, "next_atom_beyond_those_A": 3.49, "Voronoi_volume_A3": 9.8, "Bader_charge_e": -1.29}, "over_the_lowest_form_eV": {"r²SCAN": 0.02}}], "lowest_form_over_the_lowest_state_of_O_here_eV": {"r²SCAN": 0.0, "PBEsol": 0.0, "RPBE": 0.0}, "main_hops": [{"hop": 1, "between_forms": ["A", "A"], "atoms_that_move_A": [["O", 1.63]], "O_at_the_top": {"neighbours_A": {"Mo": [1.95, 1.96, 1.97, 1.97]}, "next_atom_beyond_those_A": 2.86, "Voronoi_volume_A3": 10.2, "Bader_charge_e": -1.24}, "top_over_its_two_ends_eV": {"r²SCAN": [-0.02, -0.02]}, "top_over_the_lowest_form_eV": {"r²SCAN": 0.0}}], "lowest_route_in_any_direction": {"hops_in_a_repeat": 2, "repeat_A": 3.15, "highest_hop": 1, "migration_barrier_eV": {"r²SCAN": 0.02, "PBEsol": 0.07, "RPBE": 0.1}}}], "at_the_interface": [{"defect": "O on a site", "searched": {"PET-MAD": {"starts": 46, "forms": 32}, "r²SCAN": {"forms": 2}}, "forms": [{"form": "A", "O": {"height_A": -0.25, "neighbours_A": {"Si": [1.6]}, "next_atom_beyond_those_A": 2.0, "Voronoi_volume_A3": 15.0, "from_the_nearest_Mo_site_A": 1.42, "Bader_charge_e": -1.48}, "over_the_lowest_form_eV": {"r²SCAN": 0.0}}, {"form": "B", "O": {"height_A": -0.23, "neighbours_A": {"Si": [1.64]}, "next_atom_beyond_those_A": 2.08, "Voronoi_volume_A3": 14.9, "from_the_nearest_Mo_site_A": 1.17, "Bader_charge_e": -1.47}, "over_the_lowest_form_eV": {"r²SCAN": 0.03}}]}, {"defect": "O as an interstitial", "searched": {"PET-MAD": {"starts": 224, "forms": 107, "paths": 995}, "r²SCAN": {"forms": 34, "paths": 31, "further_tops_looked_at": 19}}, "forms": [{"form": "A", "O": {"height_A": 0.78, "neighbours_A": {"Si": [1.67]}, "next_atom_beyond_those_A": 2.1, "Voronoi_volume_A3": 13.8, "Bader_charge_e": -1.41}, "atoms_between_sites": ["O", "Si"], "host_atoms_well_off_their_sites": 1, "over_the_lowest_form_eV": {"r²SCAN": 0.0}}, {"form": "B", "O": {"height_A": 0.02, "neighbours_A": {"Si": [1.62]}, "next_atom_beyond_those_A": 2.09, "Voronoi_volume_A3": 11.5, "Bader_charge_e": -1.51}, "atoms_between_sites": ["O", "Si"], "host_atoms_well_off_their_sites": 1, "over_the_lowest_form_eV": {"r²SCAN": 0.28}}, {"form": "C", "O": {"height_A": 0.02, "neighbours_A": {"Mo": [1.92, 2.0, 2.03]}, "next_atom_beyond_those_A": 2.34, "Voronoi_volume_A3": 11.0, "Bader_charge_e": -1.11}, "atoms_between_sites": ["O", "Si"], "host_atoms_well_off_their_sites": 1, "over_the_lowest_form_eV": {"r²SCAN": 0.61}}, {"form": "D", "O": {"height_A": 0.01, "neighbours_A": {"Mo": [1.99, 2.07, 2.32, 2.34]}, "next_atom_beyond_those_A": 2.69, "Voronoi_volume_A3": 14.6, "Bader_charge_e": -1.14}, "atoms_between_sites": ["O", "Si", "Si"], "host_atoms_well_off_their_sites": 2, "over_the_lowest_form_eV": {"r²SCAN": 0.66}}, {"form": "E", "O": {"height_A": 0.17, "neighbours_A": {"Si": [1.67]}, "next_atom_beyond_those_A": 2.06, "Voronoi_volume_A3": 11.9, "Bader_charge_e": -1.48}, "atoms_between_sites": ["O", "Si"], "host_atoms_well_off_their_sites": 1, "over_the_lowest_form_eV": {"r²SCAN": 0.67}}, {"form": "F", "O": {"height_A": -0.2, "neighbours_A": {"Mo": [1.99, 2.06, 2.15, 2.25]}, "next_atom_beyond_those_A": 2.64, "Voronoi_volume_A3": 11.3, "Bader_charge_e": -1.16}, "over_the_lowest_form_eV": {"r²SCAN": 0.83}}, {"form": "G", "O": {"height_A": -0.02, "neighbours_A": {"Si": [1.64], "Mo": [1.94, 2.13, 2.2]}, "next_atom_beyond_those_A": 2.39, "Voronoi_volume_A3": 11.2, "Bader_charge_e": -1.44}, "over_the_lowest_form_eV": {"r²SCAN": 0.9}}, {"form": "H", "O": {"height_A": 0.07, "neighbours_A": {"Mo": [1.92, 2.0, 2.06], "N": [2.27, 2.51], "Si": [2.41]}, "next_atom_beyond_those_A": 2.79, "Voronoi_volume_A3": 10.9, "Bader_charge_e": -1.13}, "atoms_between_sites": ["O", "Si"], "host_atoms_well_off_their_sites": 1, "over_the_lowest_form_eV": {"r²SCAN": 1.07}}, {"form": "I", "O": {"height_A": -0.2, "neighbours_A": {"Mo": [1.95, 2.06, 2.18, 2.22]}, "next_atom_beyond_those_A": 2.53, "Voronoi_volume_A3": 11.2, "Bader_charge_e": -1.15}, "atoms_between_sites": ["O", "Si"], "host_atoms_well_off_their_sites": 1, "over_the_lowest_form_eV": {"r²SCAN": 1.1}}, {"form": "J", "O": {"height_A": 0.21, "neighbours_A": {"Si": [1.83], "Mo": [2.01, 2.07]}, "next_atom_beyond_those_A": 2.3, "Voronoi_volume_A3": 10.8, "Bader_charge_e": -1.36}, "atoms_between_sites": ["N", "O", "Si"], "host_atoms_well_off_their_sites": 1, "over_the_lowest_form_eV": {"r²SCAN": 1.16}}, {"form": "K", "O": {"height_A": 0.53, "neighbours_A": {"Si": [1.68, 2.1], "Mo": [1.98], "N": [2.28]}, "next_atom_beyond_those_A": 2.42, "Voronoi_volume_A3": 10.7, "Bader_charge_e": -1.52}, "atoms_between_sites": ["O", "Si", "Si"], "host_atoms_well_off_their_sites": 2, "over_the_lowest_form_eV": {"r²SCAN": 1.42}}, {"form": "L", "O": {"height_A": 0.14, "neighbours_A": {"Si": [1.83], "Mo": [2.04, 2.05, 2.1]}, "next_atom_beyond_those_A": 2.5, "Voronoi_volume_A3": 11.6, "Bader_charge_e": -1.34}, "atoms_between_sites": ["O", "Si"], "host_atoms_well_off_their_sites": 1, "over_the_lowest_form_eV": {"r²SCAN": 1.61}}, {"form": "M", "O": {"height_A": -0.04, "neighbours_A": {"Mo": [1.92, 1.94, 2.12], "N": [2.25]}, "next_atom_beyond_those_A": 2.55, "Voronoi_volume_A3": 11.5, "Bader_charge_e": -1.12}, "atoms_between_sites": ["O", "Si"], "host_atoms_well_off_their_sites": 1, "over_the_lowest_form_eV": {"r²SCAN": 1.69}}], "main_hops": [{"hop": 1, "between_forms": ["B", "H"], "atoms_that_move_A": [["O", 1.96]], "O_at_the_top": {"height_A": 0.35, "neighbours_A": {"Mo": [1.92, 2.01], "Si": [2.08, 2.14], "N": [2.26, 2.46]}, "next_atom_beyond_those_A": 2.53, "Voronoi_volume_A3": 10.0, "Bader_charge_e": -1.28}, "top_over_its_two_ends_eV": {"r²SCAN": [1.28, 0.49]}, "top_over_the_lowest_form_eV": {"r²SCAN": 1.56}}, {"hop": 2, "between_forms": ["H", "C"], "atoms_that_move_A": [["O", 1.69]], "O_at_the_top": {"height_A": 0.1, "neighbours_A": {"Mo": [1.84, 1.9]}, "next_atom_beyond_those_A": 2.38, "Voronoi_volume_A3": 12.0, "Bader_charge_e": -1.05}, "top_over_its_two_ends_eV": {"r²SCAN": [0.52, 0.97]}, "top_over_the_lowest_form_eV": {"r²SCAN": 1.58}}, {"hop": 3, "between_forms": ["C", "J"], "atoms_that_move_A": [["O", 1.52]], "O_at_the_top": {"height_A": 0.27, "neighbours_A": {"Mo": [1.95, 1.98]}, "next_atom_beyond_those_A": 2.28, "Voronoi_volume_A3": 11.2, "Bader_charge_e": -1.15}, "top_over_its_two_ends_eV": {"r²SCAN": [1.02, 0.47]}, "top_over_the_lowest_form_eV": {"r²SCAN": 1.63}}, {"hop": 4, "between_forms": ["D", "K"], "atoms_that_move_A": [["O", 2.71]], "O_at_the_top": {"height_A": 0.49, "neighbours_A": {"Si": [1.64], "Mo": [1.95]}, "next_atom_beyond_those_A": 2.2, "Voronoi_volume_A3": 13.3, "Bader_charge_e": -1.51}, "top_over_its_two_ends_eV": {"r²SCAN": [0.97, 0.22]}, "top_over_the_lowest_form_eV": {"r²SCAN": 1.63}}, {"hop": 5, "between_forms": ["M", "I"], "atoms_that_move_A": [["O", 1.67]], "O_at_the_top": {"height_A": 0.08, "neighbours_A": {"Mo": [1.87, 1.91]}, "next_atom_beyond_those_A": 2.37, "Voronoi_volume_A3": 12.0, "Bader_charge_e": -1.07}, "top_over_its_two_ends_eV": {"r²SCAN": [0.2, 0.79]}, "top_over_the_lowest_form_eV": {"r²SCAN": 1.89}}, {"hop": 6, "between_forms": ["E", "M"], "atoms_that_move_A": [["O", 1.72]], "O_at_the_top": {"height_A": -0.21, "neighbours_A": {"Mo": [1.92, 2.03]}, "next_atom_beyond_those_A": 2.24, "Voronoi_volume_A3": 11.5, "Bader_charge_e": -1.17}, "top_over_its_two_ends_eV": {"r²SCAN": [1.54, 0.52]}, "top_over_the_lowest_form_eV": {"r²SCAN": 2.21}}, {"hop": 7, "between_forms": ["G", "F"], "atoms_that_move_A": [["O", 2.33]], "O_at_the_top": {"height_A": 0.16, "neighbours_A": {"Si": [1.76], "Mo": [1.95, 2.08], "N": [2.27]}, "next_atom_beyond_those_A": 2.55, "Voronoi_volume_A3": 10.5, "Bader_charge_e": -1.42}, "top_over_its_two_ends_eV": {"r²SCAN": [1.42, 1.49]}, "top_over_the_lowest_form_eV": {"r²SCAN": 2.32}}, {"hop": 8, "between_forms": ["L", "J"], "atoms_that_move_A": [["O", 3.03]], "O_at_the_top": {"height_A": 0.64, "neighbours_A": {"Si": [1.78], "Mo": [2.1, 2.18]}, "next_atom_beyond_those_A": 2.47, "Voronoi_volume_A3": 14.3, "Bader_charge_e": -1.38}, "top_over_its_two_ends_eV": {"r²SCAN": [0.73, 1.18]}, "top_over_the_lowest_form_eV": {"r²SCAN": 2.34}}], "lowest_route_along_[-111]": {"hops_in_a_repeat": 10, "repeat_A": {"[-111]": 13.64, "[1-12]": 0.0}, "highest_hop": 8, "migration_barrier_eV": {"r²SCAN": 2.34, "PBEsol": 2.4, "RPBE": 2.25}}, "lowest_route_along_[1-12]": {"hops_in_a_repeat": 7, "repeat_A": {"[-111]": 0.0, "[1-12]": 7.72}, "highest_hop": 4, "migration_barrier_eV": {"r²SCAN": 1.63, "PBEsol": 1.69, "RPBE": 1.52}}}], "no_result": "These searches give no activation energy along the interface, since its energies there include the clean cell's own gain.", "notes_on_the_results": {"doubts": ["For O as an interstitial, at the interface: the host can rebuild around it into a structure that is 0.51 eV lower in r²SCAN, at the relaxations' settings. That was set aside, so its forms here are only metastable, and a route through rebuilt ones might have a lower top.", "For O as an interstitial, at the interface: its lowest form also has Si of the clean cell over 0.7 Å from any site, as when the guest pushes an atom aside or takes its place, or the other material flexes. Its routes don't pass that form, so its barriers assume equilibrium between the forms, and leaving it may take more.", "For O as an interstitial, in the perfect crystal: its path is nearly flat, and in r²SCAN, PBEsol and RPBE the point that the search took for its top lies under its lowest form, so the energies count from that point, and the barrier is the size of their difference."]}, "run_times": ["search for forms and paths on the learned potential PET-MAD, 19 runs (128 to 203 atoms): 3 to 3,730 s each on 8 vCPUs (AMD EPYC, Intel Xeon).", "search for forms and paths on the learned potential PET-MAD (203 atoms): 10,482 s on 16 vCPUs (AMD EPYC).", "r²SCAN relaxations of forms, paths and saddles in the DFT code, 76 runs (202 to 203 atoms): 226 to 3,565 s each on 16 vCPUs (AMD EPYC, Intel Xeon, Intel Xeon 6975P-C).", "r²SCAN single point, with a search for lower electronic states, in the DFT code, 3 runs (128 to 202 atoms): 411 to 1,766 s each on 16 vCPUs (Intel Xeon).", "PBEsol stresses of the perfect crystal, for its lattice, in the DFT code (1 atoms): 5 s on 16 vCPUs (AMD EPYC).", "PBEsol single point, with a search for lower electronic states, in the DFT code, 9 runs (129 to 203 atoms): 26 to 60 s each on one H100.", "RPBE stresses of the perfect crystal, for its lattice, in the DFT code (1 atoms): 4 s on 16 vCPUs (AMD EPYC).", "RPBE single point, with a search for lower electronic states, in the DFT code, 8 runs (129 to 203 atoms): 20 to 44 s each on one H100.", "r²SCAN single point, with a search for lower electronic states, in the DFT code, 24 runs (128 to 203 atoms): 33 to 84 s each on one H100.", "r²SCAN single point, with a search for lower electronic states, in the DFT code (202 atoms): 46 s on one H200.", "PBEsol single point, with a search for lower electronic states, in the DFT code (202 atoms): 23 s on one H200.", "RPBE single point, with a search for lower electronic states, in the DFT code (202 atoms): 24 s on one H200.", "r²SCAN relaxations of forms, paths and saddles in the DFT code, 4 runs (128 to 129 atoms): 801 to 2,592 s each on 8 vCPUs (AMD EPYC 9755, Intel Xeon).", "PBEsol single point, with a search for lower electronic states, in the DFT code, 2 runs (128 atoms): 219 to 408 s each on 16 vCPUs (AMD EPYC, Intel Xeon).", "RPBE single point, with a search for lower electronic states, in the DFT code, 3 runs (128 to 129 atoms): 174 to 499 s each on 16 vCPUs (AMD EPYC, Intel Xeon)."]}